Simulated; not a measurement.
{"formula": "UPuSbO2", "space_group": "I4mm", "property": "a calculation that gave no result", "of": {"calculation": "relaxation and ground state"}, "method": {"name": "r²SCAN", "program": "dft"}, "structure": {"left_out_as_possibly_compressed": true, "relaxed_in": null, "starting_structure": "a calculated one from the Alexandria database"}, "notes_on_the_results": {"notes": ["It was stopped before it finished."]}, "run_times": {"relaxation_and_ground_state": ["The learned potential PET-OMat, first guess at the structure, which DFT may not use (5 atoms): 8 s on 4 vCPUs (AMD EPYC).", "r²SCAN single point, 16 runs (spin-polarised): from 21 s (5 atoms, 147 k-points, light settings) to 3.2 min (10 atoms, 196 k-points, light settings) on 4 vCPUs, summing to 23 min.", "r²SCAN single point, 6 runs (spin-polarised): from 42 s (10 atoms, 288 k-points, light settings) to 13 min (20 atoms, 144 k-points, light settings) on 16 vCPUs, summing to 25 min.", "r²SCAN single point, 2 runs (20 atoms, 400 k-points, spin-polarised): 31 min to 4.7 h each on 32 vCPUs.", "r²SCAN relaxation (5 atoms, 400 k-points, spin-polarised, 7 steps): 1.9 min on 4 vCPUs (AMD EPYC).", "r²SCAN relaxation, 5 runs (spin-polarised): from 2.3 min (10 atoms, 200 k-points, 7 steps) to 2.2 h (20 atoms, 400 k-points, 12 steps) on 16 vCPUs, summing to 2.6 h.", "r²SCAN relaxation, 2 runs (20 atoms, 120 k-points, spin-polarised): 66 min (9 steps) and 73 min (10 steps) on 32 vCPUs (Intel Xeon).", "r²SCAN relaxation, with its SCF unconverged, 6 runs (spin-polarised): from 2.5 min (10 atoms, 225 k-points) to 78 min (20 atoms, 400 k-points) on 16 vCPUs, summing to 2.7 h.", "r²SCAN single point, with its SCF unconverged, 2 runs (20 atoms, 400 k-points, spin-polarised): 14 to 63 min each on 16 vCPUs.", "r²SCAN relaxation, out of memory, 2 runs (20 atoms, 400 k-points, spin-polarised): 6 to 8 s each on 32 vCPUs (Intel Xeon).", "Together these used 355 vCPU-hours."]}}